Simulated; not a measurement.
{"material": "amorphous SiO₂/largely crystalline HfO₂ with an oxide layer of 75% Sn and 25% Li", "family": "dipole layers between amorphous silica and largely crystalline hafnia", "design": {"dopant": "Sn", "codopant": "Li", "share": 25}, "added_cations_1e14_per_cm2": {"Li": 1.81, "Sn": 5.44}, "method": "Learned potentials made this structure. NEP89 quenched the two films, and PET-MAD relaxed them, and then, with every mass set to 25 u, melted the middle of the stack at 5000 K, held it at 3200 K for 4.5 ps, cooled it to 1400 K in 9 ps and then to 100 K, and relaxed it. r²SCAN at 500 eV (PAW, Γ point, dipole correction) then relaxed it for up to 12 steps, towards 0.12 eV/Å. Atoms tagged 0 stayed where the potentials put them, and those tagged 2 moved as one body. The undoped stacks' and crystalline oxides' values were calculated beforehand in the DFT code, with the same PAW files. A threshold shift is the vacuum step of a blank, which is the same stack with a layer of HfO₂, less this stack's.", "check_against_measurements": "This method missed its check: for six elements, differences between mean shifts were 0.32 V off, where 0.25 was allowed and predicting no change gives 0.44. That supports a large change's direction, and not its size. The other quantities are unchecked. No measured shift was compared for Li. No measured shift was compared for Sn.", "limits": "There is no silicon channel, gate metal or fixed charge, and the layer was put at the interface by hand. The potentials have no explicit long-range electrostatics. PET-MAD's energies favour large dipoles more than r²SCAN's do, so it probably exaggerates differences between layers. The slab's free faces can set its gap. The melt's height is fixed by an assumed volume for each oxide, which the added thickness mostly repeats.", "note": "This is one small glass. Its step scatters from glass to glass by 0.6 to 1.2 V, depending on the layer, so only the mean of many is a prediction. A state's shares are as the DFT code divides it among the atoms, and another division would give other shares.", "zero_of_the_shifts": "The blank only adds HfO₂ to HfO₂, which should shift nothing, yet its vacuum step lies 0.26 ± 0.05 V from that of the stack with no layer, for an unknown cause. So the zero of these shifts is unsure by about that much, and those from the blank were mostly more negative than the measured ones.", "threshold_shift_of_all_cells_V": {"mean": -0.307, "standard_error": 0.076, "cells": 122, "mean_from_the_stack_with_no_layer": -0.059}, "r2SCAN": {"vacuum_step_hafnia_less_silica_eV": -1.934, "slab_gap_eV": 1.521, "highest_filled_state_shares": {"O": 0.93, "Si": 0.05, "Hf": 0.0, "Sn": 0.0, "Li": 0.02}, "lowest_empty_state_shares": {"O": 0.57, "Si": 0.02, "Hf": 0.03, "Sn": 0.37, "Li": 0.01}, "threshold_shift_V": 0.039, "largest_force_left_eV_per_angstrom": 0.469, "dopants": {"Li": {"effective_coordination_number": 3.9, "oxygen_bond_angstrom": 2.062, "share_of_its_oxygens_on_Si": 0.25, "share_of_its_oxygens_on_Hf": 0.38}, "Sn": {"effective_coordination_number": 5.06, "oxygen_bond_angstrom": 2.031, "share_of_its_oxygens_on_Si": 0.33, "share_of_its_oxygens_on_Hf": 0.52}}, "Si_O_Si_bridges": 43, "oxygens_on_one_Si": 10, "O_O_bonds": 0}, "structure_from_the_learned_potentials": {"cell_angstrom": [10.5, 10.5, 29.0], "elements": "O O O O Si Si O Si Si Si Si O O Si O O O O Si O O O Si O O O Si Si O Si Si Si Si O O O O Si O O O Si O Si O O O O Si O O O O O O Si Si O Si O O O O O Si O O O O Si O O Hf O O O O O O O O O O O O O O Hf O Hf O Hf O O Hf O O O O O Hf Hf O Hf O O O O O Hf O Hf Hf Hf O Hf O Hf O Hf O O O O O O Hf Hf Hf O Hf O O O Hf Hf Hf O O O O Hf Hf O O Sn O Sn O O Sn Sn O O O O O Sn O Sn Li Li O O O", "tags": "111001101011111101001001001001000101011101111011100000110100111010100101112111121122211222112212121121212222222112221212121211122212112121121112111111111111111111111", "positions_angstrom": [[1.37, 4.216, 11.168], [9.863, 9.256, 15.227], [2.041, 2.076, 12.242], [1.158, 9.436, 7.342], [10.282, 9.322, 8.148], [2.468, 5.104, 14.325], [2.749, 0.079, 13.543], [3.871, 9.848, 6.656], [3.876, 3.448, 16.307], [7.702, 5.45, 6.608], [4.1, 0.09, 9.515], [3.677, 7.013, 10.776], [0.684, 6.549, 10.381], [6.498, 8.987, 10.78], [5.423, 9.76, 9.856], [9.916, 2.949, 12.416], [6.388, 6.367, 6.408], [9.269, 0.191, 12.006], [8.786, 3.986, 9.001], [4.925, 8.612, 6.486], [10.308, 4.47, 9.062], [4.45, 1.598, 8.978], [5.206, 7.167, 7.169], [10.479, 9.555, 9.722], [5.641, 7.363, 8.734], [8.546, 9.056, 5.568], [3.172, 7.108, 12.306], [4.771, 2.083, 7.464], [7.656, 3.997, 5.873], [1.06, 5.06, 9.843], [1.164, 9.407, 5.73], [3.706, 4.853, 8.064], [9.131, 0.048, 5.971], [4.769, 5.104, 9.374], [3.899, 6.18, 7.129], [8.248, 3.765, 10.491], [9.299, 10.493, 7.601], [8.351, 3.25, 12.046], [4.13, 7.953, 13.313], [3.084, 5.626, 12.923], [9.624, 7.906, 7.688], [9.346, 9.59, 10.909], [10.181, 6.055, 12.899], [6.286, 0.921, 12.649], [4.736, 1.424, 12.44], [0.422, 7.996, 5.322], [3.131, 0.17, 10.811], [3.64, 4.292, 17.768], [5.085, 6.605, 10.037], [3.931, 3.467, 7.233], [6.352, 2.299, 7.332], [4.395, 0.877, 6.421], [0.125, 0.099, 5.265], [2.744, 9.601, 5.471], [6.446, 9.876, 12.14], [1.004, 3.294, 12.443], [9.46, 7.758, 6.052], [7.952, 9.182, 10.124], [7.792, 2.586, 6.679], [8.871, 6.288, 5.832], [0.474, 0.053, 17.736], [10.412, 2.05, 16.265], [6.15, 7.377, 11.066], [8.246, 1.367, 5.689], [3.179, 0.95, 12.248], [8.867, 2.793, 7.89], [8.554, 0.467, 18.338], [2.251, 5.004, 8.763], [7.91, 5.144, 8.213], [0.282, 7.118, 11.846], [3.472, 9.816, 8.244], [1.682, 7.778, 12.436], [1.417, 1.994, 17.577], [7.765, 1.783, 16.411], [1.572, 9.309, 23.733], [5.989, 7.749, 17.86], [2.011, 8.925, 16.051], [8.561, 5.779, 20.022], [3.252, 9.307, 20.022], [6.814, 5.81, 23.735], [5.75, 9.33, 19.911], [0.616, 9.152, 19.798], [1.886, 7.558, 21.916], [9.63, 9.313, 23.683], [9.626, 5.818, 23.69], [3.354, 2.393, 20.041], [5.833, 2.25, 19.817], [5.667, 0.561, 23.304], [4.417, 4.068, 21.723], [8.259, 5.814, 22.214], [5.924, 0.524, 18.021], [4.662, 7.598, 19.587], [4.416, 0.561, 21.718], [7.142, 4.063, 21.92], [7.27, 5.811, 18.219], [7.141, 0.562, 21.919], [3.267, 5.688, 20.011], [4.372, 5.821, 23.681], [0.617, 5.789, 19.784], [8.693, 4.105, 18.029], [5.671, 4.062, 23.307], [4.464, 0.668, 19.586], [7.141, 7.562, 21.922], [4.719, 4.011, 19.607], [1.89, 0.561, 21.916], [9.669, 0.562, 21.729], [9.628, 2.312, 23.684], [6.815, 9.312, 23.735], [1.887, 4.064, 21.91], [3.004, 9.31, 22.199], [4.374, 9.313, 23.673], [10.013, 0.399, 19.705], [2.045, 9.211, 18.296], [0.424, 0.56, 23.31], [9.668, 4.064, 21.73], [5.666, 7.562, 23.308], [0.704, 7.388, 17.805], [0.425, 4.061, 23.311], [2.629, 2.471, 16.146], [0.422, 7.559, 23.314], [3.233, 7.496, 18.143], [1.571, 5.807, 23.734], [8.57, 9.247, 20.147], [1.571, 2.314, 23.727], [0.521, 2.141, 19.503], [5.031, 9.372, 15.632], [2.081, 5.733, 18.359], [3.007, 5.812, 22.202], [8.257, 9.312, 22.212], [4.374, 2.313, 23.672], [7.344, 2.407, 18.401], [6.815, 2.312, 23.731], [1.36, 3.997, 13.888], [6.217, 4.058, 18.172], [8.259, 2.312, 22.21], [9.876, 7.455, 19.615], [3.006, 2.314, 22.197], [5.806, 5.921, 19.699], [8.557, 2.399, 20.064], [9.669, 7.559, 21.729], [9.645, 6.037, 15.643], [9.993, 4.011, 19.577], [7.231, 9.312, 18.577], [4.416, 7.56, 21.72], [9.636, 8.224, 11.808], [9.324, 0.387, 16.336], [3.764, 4.549, 15.134], [8.503, 5.968, 14.009], [0.916, 4.084, 17.901], [5.19, 2.542, 16.236], [3.329, 9.132, 14.633], [6.048, 0.764, 15.996], [7.476, 9.605, 16.421], [7.81, 4.38, 13.115], [6.971, 6.029, 16.138], [7.536, 7.705, 14.012], [8.488, 7.621, 18.174], [6.548, 7.916, 15.748], [2.992, 0.513, 18.109], [0.4, 7.594, 15.794], [8.805, 9.412, 13.399], [9.946, 4.037, 16.432], [6.677, 0.731, 14.186], [1.901, 6.288, 15.314], [7.261, 2.056, 12.052]]}, "structure_after_r2SCAN": {"cell_angstrom": [10.5, 10.5, 29.0], "elements": "O O O O Si Si O Si Si Si Si O O Si O O O O Si O O O Si O O O Si Si O Si Si Si Si O O O O Si O O O Si O Si O O O O Si O O O O O O Si Si O Si O O O O O Si O O O O Si O O Hf O O O O O O O O O O O O O O Hf O Hf O Hf O O Hf O O O O O Hf Hf O Hf O O O O O Hf O Hf Hf Hf O Hf O Hf O Hf O O O O O O Hf Hf Hf O Hf O O O Hf Hf Hf O O O O Hf Hf O O Sn O Sn O O Sn Sn O O O O O Sn O Sn Li Li O O O", "tags": "111001101011111101001001001001000101011101111011100000110100111010100101112111121122211222112212121121212222222112221212121211122212112121121112111111111111111111111", "positions_angstrom": [[1.553, 3.674, 10.97], [10.134, 8.582, 15.134], [2.127, 1.608, 12.219], [1.158, 9.436, 7.342], [10.282, 9.322, 8.148], [2.633, 4.475, 14.275], [2.996, -0.321, 13.486], [3.871, 9.848, 6.656], [4.192, 2.783, 16.065], [7.702, 5.45, 6.608], [4.288, 0.027, 9.442], [3.778, 6.768, 10.852], [0.942, 6.15, 10.84], [6.581, 8.842, 10.617], [5.699, 9.764, 9.589], [10.02, 2.584, 12.174], [6.388, 6.367, 6.408], [9.258, -0.163, 12.135], [8.786, 3.986, 9.001], [4.925, 8.612, 6.486], [10.285, 4.529, 9.144], [4.45, 1.598, 8.978], [5.206, 7.167, 7.169], [10.535, 9.491, 9.731], [5.641, 7.363, 8.734], [8.546, 9.056, 5.568], [3.374, 6.724, 12.401], [4.771, 2.083, 7.464], [7.656, 3.997, 5.873], [1.148, 4.828, 9.92], [1.164, 9.407, 5.73], [3.706, 4.853, 8.064], [9.131, 0.048, 5.971], [4.837, 5.033, 9.304], [3.899, 6.18, 7.129], [8.232, 3.646, 10.462], [9.299, 10.493, 7.601], [8.455, 2.974, 11.934], [4.435, 7.352, 13.47], [3.066, 5.232, 12.907], [9.624, 7.906, 7.688], [9.464, 9.334, 10.962], [10.508, 6.173, 13.508], [6.423, 0.662, 12.582], [4.884, 1.261, 12.555], [0.422, 7.996, 5.322], [3.467, -0.102, 10.82], [3.993, 3.649, 17.503], [5.156, 6.496, 10.004], [3.931, 3.467, 7.233], [6.352, 2.299, 7.332], [4.395, 0.877, 6.421], [0.125, 0.099, 5.265], [2.744, 9.601, 5.471], [6.347, 9.661, 11.989], [1.113, 2.841, 12.285], [9.46, 7.758, 6.052], [8.107, 8.905, 10.143], [7.792, 2.586, 6.679], [8.871, 6.288, 5.832], [0.81, -0.653, 17.591], [10.779, 1.34, 16.128], [6.229, 7.246, 10.996], [8.246, 1.367, 5.689], [3.403, 0.646, 12.256], [8.867, 2.793, 7.89], [8.896, -0.247, 18.172], [2.251, 5.004, 8.763], [7.91, 5.144, 8.213], [0.544, 6.957, 12.165], [3.472, 9.816, 8.244], [1.991, 7.603, 12.672], [1.786, 1.264, 17.44], [8.127, 1.132, 16.296], [1.953, 8.577, 23.548], [6.218, 7.157, 17.624], [2.267, 8.18, 15.897], [8.93, 5.047, 19.831], [3.613, 8.586, 19.839], [7.195, 5.079, 23.551], [6.112, 8.611, 19.749], [0.976, 8.437, 19.665], [2.267, 6.826, 21.732], [10.011, 8.582, 23.499], [10.007, 5.086, 23.506], [3.696, 1.691, 19.822], [6.174, 1.566, 19.685], [6.048, -0.171, 23.12], [4.798, 3.336, 21.538], [8.64, 5.082, 22.029], [6.264, -0.118, 17.883], [4.988, 6.889, 19.388], [4.798, -0.171, 21.534], [7.523, 3.331, 21.736], [7.673, 5.054, 18.032], [7.522, -0.17, 21.735], [3.632, 4.972, 19.785], [4.754, 5.089, 23.497], [0.975, 5.086, 19.567], [9.049, 3.373, 17.887], [6.052, 3.33, 23.123], [4.814, -0.042, 19.407], [7.522, 6.831, 21.738], [5.048, 3.325, 19.394], [2.271, -0.171, 21.731], [10.05, -0.17, 21.545], [10.009, 1.58, 23.5], [7.196, 8.581, 23.551], [2.268, 3.333, 21.726], [3.386, 8.578, 22.015], [4.754, 8.582, 23.488], [10.369, -0.325, 19.536], [2.359, 8.485, 18.13], [0.805, -0.172, 23.126], [10.049, 3.333, 21.546], [6.047, 6.83, 23.124], [0.986, 6.748, 17.654], [0.806, 3.329, 23.127], [2.977, 1.753, 15.987], [0.803, 6.828, 23.13], [3.555, 6.795, 17.951], [1.952, 5.075, 23.55], [8.929, 8.536, 19.962], [1.952, 1.582, 23.543], [0.885, 1.41, 19.357], [5.232, 8.925, 15.538], [2.396, 5.049, 18.077], [3.388, 5.08, 22.018], [8.638, 8.581, 22.028], [4.755, 1.581, 23.488], [7.694, 1.696, 18.29], [7.196, 1.58, 23.547], [1.411, 3.534, 13.752], [6.567, 3.342, 17.998], [8.64, 1.58, 22.026], [10.217, 6.749, 19.426], [3.387, 1.582, 22.013], [6.197, 5.254, 19.457], [8.934, 1.659, 19.907], [10.05, 6.827, 21.545], [9.844, 5.292, 15.833], [10.389, 3.291, 19.407], [7.564, 8.623, 18.403], [4.797, 6.829, 21.536], [9.881, 7.959, 11.81], [9.656, -0.285, 16.196], [4.01, 3.785, 14.801], [8.593, 5.455, 14.3], [1.282, 3.331, 17.757], [5.54, 1.948, 16.022], [3.526, 8.722, 14.542], [6.386, 0.175, 15.865], [7.731, 8.977, 16.251], [8.063, 4.043, 13.103], [7.202, 5.431, 15.913], [7.683, 7.197, 13.946], [8.748, 6.912, 18.034], [6.632, 7.377, 15.618], [3.334, -0.218, 17.933], [0.643, 6.844, 15.596], [8.902, 8.875, 13.404], [10.308, 3.28, 16.285], [6.949, 0.326, 14.041], [2.144, 5.386, 15.568], [7.357, 1.799, 11.935]]}, "run_times": ["melt and quench of 2 cells with the learned potential PET-MAD, 64 runs (165 atoms): 2,043 to 7,352 s each on 4 vCPUs (AMD EPYC, Intel Xeon).", "r²SCAN relaxation, 126 runs (165 atoms): 115 to 735 s each on 16 vCPUs (AMD EPYC, Intel Xeon).", "HSE06 single point, 3 runs (165 atoms): 440 to 572 s each on 16 vCPUs (AMD EPYC)."]}